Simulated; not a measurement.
{"material": "amorphous Al₇₂Si₂₂Ba₆ oxide", "nominal_atomic_percent": {"Al": 27.91, "Ba": 2.33, "O": 61.24, "Si": 8.53}, "how_its_cells_were_made": "The learned potential PET-MAD-S 1.6 cooled 6 melts of about 100 atoms (starting temperature 3800 to 4300 K) at 84 to 95 K/ps, with its pressure corrected to DFT's, to 45% of their starting temperature, and then to 300 K in a few ps. VASP, in r²SCAN+rVV10 without spin, then relaxed each glass's atoms and volume at 0 K. Springs kept the hot anions from pairing. So fast a quench leaves more disorder than a real glass has, and the composition may really crystallise or unmix.", "cells": 6, "density": {"method": "The volume that VASP's r²SCAN+rVV10 gave after the learned potential's quench.", "known_error": "It was 4% from the measured density (root mean square) in 45 oxide glasses and dense films.", "g_per_cm3": 3.13}, "thermal_conductivity": {"method": "Calculated by the harmonic theory of Allen and Feldman, in r²SCAN+rVV10 without spin, by our plane-wave PAW DFT code. That relaxed each cell's atoms again at its volume, to 0.003 eV/Å, and found its force constants by perturbation theory, at 500 eV and Γ. They were interpolated to 4×4×4 wavevectors, with the long-ranged forces of the Born charges. A mode's diffusivity sums its couplings to the others by the heat flux, and we gave that sum's delta function a Gaussian's standard deviation of 1.5 meV, which is four spacings of the lower half of the modes. The modes have Bose–Einstein statistics, and the structure is frozen at every temperature. Anharmonicity, the long free paths of sound waves, any electrons' heat and a film's interfaces are left out.", "known_error": "It usually reads low, and it failed its check on films. For about 55 bulk oxide glasses at room temperature, it gave a median 0.8 of the measured value, and 0.65 to 1.1 for eight in ten. About a quarter of those were measured as diffusivities, which we multiplied by our own heat capacities. For 19 oxide and nitride films the median was 0.8 too, but that range was 0.5 to 1.6, and it predicted the changes between one laboratory's films no better than assuming none. In–Zn and In–Ga–Zn oxides read 0.45 to 0.75, and no oxide of Hf or Zr could be checked. Other temperatures are nearly unchecked, and the cold values can be much lower still, as Si₃N₄'s was at 100 K.", "numerical_tests": "In tests on three to fourteen oxide cells each, other k-points, a higher cutoff or HSE06 moved the value at 300 K by under 2%. Twice the atoms moved Al₂O₃'s by 2%, and SiO₂'s by −1 ± 8%. VASP's force constants, with our own sum, agreed within 3% in two cells.", "at_300_k_w_per_m_k": 1.11, "its_standard_error_over_the_cells": 0.02, "by_cell_at_300_k_w_per_m_k": {"1": 1.04, "2": 1.13, "3": 1.12, "4": 1.06, "5": 1.19, "6": 1.14}, "thermal_diffusivity_at_300_k_mm2_per_s": 0.51, "by_temperature_w_per_m_k": {"100 K": 0.457, "150 K": 0.699, "200 K": 0.88, "250 K": 1.01, "300 K": 1.11, "400 K": 1.24, "500 K": 1.31, "600 K": 1.36}}, "minimum_thermal_conductivity": {"method": "Cahill and Pohl's formula, for comparison, with the speeds of sound from Voigt's averages of VASP's r²SCAN+rVV10 elastic constants. For those a learned potential proposed how the ions follow a strain.", "known_error": "For about 75 oxides and nitrides, the value at 300 K was a median 1.0 times the measured one, and 0.7 to 1.6 for eight in ten. Such cells' Young's moduli average about a fifth under the measured ones, so the speeds are probably a tenth low.", "longitudinal_and_transverse_speeds_km_per_s": [6.53, 3.73], "at_300_k_w_per_m_k": 1.2, "at_high_temperature_w_per_m_k": 1.5}, "thermodynamics": {"method": "Our harmonic sums over the same r²SCAN+rVV10 modes of our DFT code, at constant volume.", "known_error": "They weren't checked against measurements. They leave out anharmonicity, expansion, the glass transition and the configurational entropy.", "heat_capacity_j_per_g_k": {"100 K": 0.226, "150 K": 0.373, "200 K": 0.502, "250 K": 0.609, "300 K": 0.696, "400 K": 0.818, "500 K": 0.895, "600 K": 0.945}, "vibrational_entropy_at_300_k_j_per_k_and_mole_of_atoms": 14.3, "zero_point_energy_mev_per_atom": 92.4}, "vibrations": {"method": "Our sums over the same harmonic r²SCAN+rVV10 modes and Allen–Feldman diffusivities of our DFT code, with the cells pooled. A participation ratio is 1 where all atoms share a mode's energy equally.", "known_error": "They weren't checked against measurements. In four cells of various glasses, VASP's wavenumbers agreed within about 5 cm⁻¹ (root mean square). So small a cell describes the lowest band poorly, and overstates a localised mode's participation ratio.", "columns": ["per cent of the modes", "their mean diffusivity in mm²/s", "per cent of the conductivity at 300 K", "their mean participation ratio at Γ", "per cent of the infrared intensity at Γ, by the Born charges of every cell"], "by_wavenumber_per_cm": {"0 to 100": [4.5, 0.761, 10.5, 0.16, 0.6], "100 to 200": [11.7, 0.669, 22.8, 0.47, 1.7], "200 to 300": [13.7, 0.611, 22.8, 0.48, 3.7], "300 to 400": [13.7, 0.539, 18.1, 0.48, 7.1], "400 to 500": [11.5, 0.428, 10.5, 0.47, 10.0], "500 to 600": [9.9, 0.367, 6.5, 0.41, 11.1], "600 to 700": [9.8, 0.308, 4.4, 0.35, 15.1], "700 to 800": [8.0, 0.257, 2.4, 0.27, 15.8], "800 to 900": [5.8, 0.183, 0.9, 0.15, 11.5], "900 to 1000": [5.4, 0.162, 0.6, 0.12, 10.6], "1000 to 1100": [4.3, 0.167, 0.4, 0.09, 8.7], "1100 to 1200": [1.5, 0.135, 0.1, 0.04, 4.1], "1200 to 1300": [0.1, 0.065, 0.0, 0.02, 0.2]}}, "dielectric_response": {"method": "Perturbation theory in r²SCAN+rVV10 by our DFT code, on a shifted 2×2×2 mesh, with the ions' part from the harmonic modes at Γ. One soft mode can dominate that part in a cell, so these are medians over every cell.", "known_error": "These weren't themselves checked against measurements. In 356 oxide cells both constants were a median 2% above those of a method in VASP, whose static constant erred by about 25% against measured oxides. That one was 1.6 to 1.8 times too high for five of nine films with much La or Zr, and only 0.4 to 0.6 of the four highest measured constants, those of Nb₂O₅, SrTa₂O₆, LaLuO₃ and a bismuth borate.", "electronic_dielectric_constant": 2.67, "static_dielectric_constant": 7.81, "mean_born_charges_e": {"Al": 2.71, "Ba": 2.65, "O": -1.78, "Si": 3.14}}, "run_times": ["r²SCAN+rVV10 relaxation, perturbation theory with a field and Allen–Feldman sums in our DFT code, 6 runs (98 to 101 atoms): 327 to 401 s each on 16 vCPUs (AMD EPYC)."]}